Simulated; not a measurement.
{"formula": "Li4P4O8N4H4·4H2O", "space_group": "P-1", "property": "Seebeck coefficient against doping and temperature", "of": {"carriers": "electrons"}, "method": {"name": "Boltzmann equation at a constant relaxation time, on HSE06's bands with spin–orbit coupling, as our own script fitted them to its levels and r²SCAN's", "program": "The DFT code and BoltzTraP2 26.3.1", "known_error": "In our only tests with gaps over 1 eV in r²SCAN, on three oxides and TiCoSb, whose gaps reach 2.2 eV, it fell short of all 14 measured coefficients, typically by a third. Our checks add no k-points between the lines that a note describes, so a value can occasionally be off by several times what they show, above all where many bands cross near an edge, as in a supercell."}, "notes": ["Each mass is that of one parabolic band with as many electrons and the same conductivity or Seebeck coefficient.", "The values without an axis are for grains of all orientations side by side. In so low a symmetry the axes are the conductivity's principal ones, which are found anew at each doping and temperature.", "While one sign of carrier conducts, the coefficient depends on how the relaxation time changes with energy, and not on its length. The second set of values has scattering in proportion to the density of states, which in doped crystals missed measurements by more, nearly always falling short, and sometimes had the wrong sign.", "The highest power factor is sought among the dopings of 10¹⁷ to 10²¹ per cm³ that give the coefficient the carriers' own sign, and leave the Fermi level within 0.5 eV of the gap.", "Doping only moves the Fermi level in the static crystal's bands, which is crude at 10²¹ per cm³. Phonon drag and polarons are left out, and whether the crystal can be so doped or so heated isn't calculated.", "The remaining notes are on the crystal's structure and ground state.", "The gap in r²SCAN is typically 20 to 30% too narrow, by our tests."], "caution": "Some of these results are doubtful; see the notes after them.", "structure": {"cell": {"a": 4.86, "b": 8.482, "c": 8.788, "alpha": 101.76, "beta": 102.57, "gamma": 94.29}, "sites": [["Li", "2i", 0.1332, 0.1385, 0.501], ["Li", "2i", 0.1904, 0.4307, 0.0739], ["P", "2i", 0.3957, 0.7732, 0.0052], ["P", "2i", 0.4771, 0.9254, 0.7275], ["O", "2i", 0.1357, 0.334, 0.6641], ["O", "2i", 0.2108, 0.6174, 0.9874], ["O", "2i", 0.2469, 0.9707, 0.6056], ["O", "2i", 0.2886, 0.2317, 0.9572], ["O", "2i", 0.3334, 0.4894, 0.3058], ["O", "2i", 0.3161, 0.1795, 0.3363], ["N", "2i", 0.2979, 0.8329, 0.8335], ["N", "2i", 0.3188, 0.9112, 0.1499], ["H", "2i", 0.0268, 0.6047, 0.3354], ["H", "2i", 0.0832, 0.8253, 0.7908], ["H", "2i", 0.1076, 0.9045, 0.1467], ["H", "2i", 0.1773, 0.3035, 0.7676], ["H", "2i", 0.351, 0.384, 0.3354], ["H", "2i", 0.4744, 0.4531, 0.6682]], "relaxed_in": "r²SCAN", "starting_structure": "a calculated one from the Materials Project"}, "values": {"net_doping_per_cm3": [1e+18, 1e+19, 1e+20, 1e+21], "seebeck_coefficient_microvolt_per_K": {"300 K": [-426, -234, -80, null], "600 K": [-516, -320, -141, null], "900 K": [-569, -371, -184, null]}, "seebeck_coefficient_with_scattering_by_density_of_states_microvolt_per_K": {"300 K": [-382, -192, -52, null], "600 K": [-469, -274, -102, null], "900 K": [-519, -322, -139, null]}, "seebeck_coefficient_by_axis_microvolt_per_K": {"best conducting": {"300 K": [-427, -234, -80, null], "600 K": [-517, -321, -142, null], "900 K": [-572, -375, -188, null]}, "second": {"300 K": [-426, -233, -79, null], "600 K": [-515, -319, -140, null], "900 K": [-567, -370, -182, null]}, "third": {"300 K": [-426, -234, -79, null], "600 K": [-515, -319, -139, null], "900 K": [-566, -369, -180, null]}}, "conductivity_over_relaxation_time_1e18_per_ohm_m_s": {"300 K": [0.047, 0.47, 4.5, null], "600 K": [0.045, 0.45, 4.4, null], "900 K": [0.044, 0.44, 4.3, null]}, "conductivity_over_relaxation_time_by_axis_1e18_per_ohm_m_s": {"best conducting": {"300 K": [0.05, 0.49, 4.8, null], "600 K": [0.048, 0.48, 4.7, null], "900 K": [0.047, 0.47, 4.6, null]}, "second": {"300 K": [0.046, 0.46, 4.4, null], "600 K": [0.045, 0.45, 4.3, null], "900 K": [0.043, 0.43, 4.2, null]}, "third": {"300 K": [0.045, 0.45, 4.3, null], "600 K": [0.043, 0.43, 4.2, null], "900 K": [0.042, 0.41, 4.0, null]}}, "fermi_level_above_the_conduction_band_bottom_eV": {"300 K": [-0.06, 0.0, 0.12, null], "600 K": [-0.18, -0.06, 0.11, null], "900 K": [-0.32, -0.14, 0.08, null]}, "conductivity_mass_in_electron_masses": {"300 K": [0.6, 0.6, 0.62, null], "600 K": [0.62, 0.62, 0.64, null], "900 K": [0.64, 0.64, 0.66, null]}, "seebeck_mass_in_electron_masses": {"300 K": [0.59, 0.59, 0.6, null], "600 K": [0.6, 0.6, 0.6, null], "900 K": [0.6, 0.6, 0.6, null]}, "highest_power_factor_over_relaxation_time_1e10_W_per_m_K2_s": {"300 K": 3.2, "600 K": 8.7, "900 K": 15}, "doping_at_that_power_factor_per_cm3": {"300 K": 4e+19, "600 K": 1e+20, "900 K": 2e+20}, "seebeck_coefficient_at_that_power_factor_microvolt_per_K": {"300 K": -137, "600 K": -136, "900 K": -145}, "gap_of_these_bands_eV": 6.32}, "ground_state": {"method": "r²SCAN", "program": "dft", "energy_above_hull_meV_per_atom": 64, "magnetic_order": "none"}, "notes_on_the_results": {"notes": ["The bands are r²SCAN's, corrected by a fit to HSE06's own levels at 38 k-points. Near the edges the fit misses a point that is left out of it by about 1 meV, on average.", "The bands have a gap of 6.32 eV, against a gap of 5.25 eV in r²SCAN with spin–orbit coupling.", "Within 0.3 eV of their bottom, the conduction bands have minima at Γ (one valley).", "The sums count the calculated bands' states within 1.2 eV of the band edges, with BoltzTraP2's limit on the Fermi function's argument (fd._FD_XMAX) set to 60. For the second set, our script finds the mean squared velocity at each energy in bins of 0.005 meV, on up to eight randomly shifted k-meshes.", "BoltzTraP2 interpolated the bands from 548 k-points that symmetry leaves distinct, and misses further points near the edges by about 1 meV. The crystal's lattice planes lie up to 8.4 Å apart, so each k-point near a band edge was put on a line of 16 across the zone, at right angles to those planes. As a check, the sums were repeated with lines of half as many, and with a Fourier series that is smoother from one line to the next, each time with other random shifts. That changes the given tables of Seebeck coefficients and conductivities by 1% or less, with a coefficient's size taken as at least 86 μV/K and at most 500.", "A null Seebeck coefficient at one doping is where the Fermi level would lie over 0.5 eV beyond the gap, which wasn't calculated."]}, "run_times": {"this_property": ["r²SCAN+SOC single point with band energies, 4 runs (36 atoms, 36 k-points): from 24 s (bands at 7 k-points) to 76 s (bands at 68 k-points) on 16 vCPUs (Intel Xeon), summing to 3.4 min.", "Gaussian-process model of a hybrid's correction to the bands, 3 runs: 1 s each on 4 vCPUs (Intel Xeon), summing to 3 s.", "HSE06+SOC single point with band energies, 2 runs (36 atoms, 12 k-points, light settings): 2.4 min (bands at 12 k-points) and 4.5 min (bands at 18 k-points) on 16 vCPUs (Intel Xeon).", "r²SCAN+SOC single point with band energies, 4 runs (36 atoms, 36 k-points, bands at 102 k-points): 76 s to 3.0 min each on 16 vCPUs (Intel Xeon), summing to 9.1 min.", "BoltzTraP2, band interpolation and Boltzmann transport, 3 runs (36 atoms, 5 bands): from 11 s (304 irreducible k-points) to 14 s (548 irreducible k-points) on 4 vCPUs (AMD EPYC), summing to 38 s.", "BoltzTraP2, band interpolation and search for valleys (36 atoms, 5 bands, 146 irreducible k-points): 4 s on 4 vCPUs (AMD EPYC).", "Together these used 5.2 vCPU-hours."]}}